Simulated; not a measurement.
{"formula": "TlCuHgS2", "space_group": "P2/c", "property": "Bader charges", "method": {"name": "r²SCAN+rVV10, with Bader's analysis of the density", "program": "our DFT code", "known_error": "In our tests on over 100 crystals, our DFT code's and VASP's mean charges of an element differed by 0.01 e in the median, and by about 0.3 e at most, in perchlorates, where our DFT code's match a calculation with all the electrons."}, "notes": ["A Bader charge is not an oxidation state: in a salt it's usually smaller, and in an alloy it also counts how the atoms share the space.", "Our own script averages the atoms' charges, and gives any maximum of the density on a bond between two like atoms of a non-metal or metalloid to those atoms.", "The values leave out spin–orbit coupling.", "The remaining notes are on the crystal's structure and ground state.", "r²SCAN+rVV10 puts Cu's and Ag's filled d levels too high, so such a compound's gap is typically 0.6 to 1.1 eV too narrow, and can close."], "structure": {"cell": {"a": 6.714, "b": 5.146, "c": 7.234, "beta": 105.6}, "sites": [["Tl", "2e", 0, 0.3102, 0.25], ["Cu", "2b", 0.5, 0.5, 0], ["Hg", "2f", 0.5, 0.9244, 0.25], ["S", "4g", 0.263, 0.2136, 0.9609]], "relaxed_in": "r²SCAN+rVV10", "starting_structure": "a calculated one from the Alexandria database"}, "values": {"mean_charges_e": {"Tl": 0.64, "Cu": 0.4, "Hg": 0.48, "S": -0.76}, "mean_basin_volumes_Å3": {"Tl": 29.6, "Cu": 16.4, "Hg": 22.8, "S": 25.8}}, "ground_state": {"method": "r²SCAN+rVV10", "program": "our DFT code", "energy_above_hull_meV_per_atom": 71, "magnetic_order": "none"}, "run_times": {"this_property": ["Our DFT code, r²SCAN+rVV10 single point with Bader charges (10 atoms, 150 k-points): 46 s on 4 vCPUs (Intel Xeon)."]}}